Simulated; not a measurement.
{"title": "A matched pair for the selective deposition of HfO₂: Hf(NEtMe)₄, with no inhibitor, on Cu(111) and on fluorinated Al₂O₃", "precursor": "Hf(NEtMe)₄ [tetrakis(ethylmethylamido)hafnium]", "series": ["Selective deposition: each precursor, with no inhibitor, on two surfaces. The first is bare Cu(111), and the second is amorphous Al₂O₃ with 7.2 F per nm²", "Selective deposition: Hf(NEtMe)₄ [tetrakis(ethylmethylamido)hafnium], with no inhibitor, on two surfaces. The first is bare Cu(111), and the second is each member in turn"], "method": "Plane-wave PAW DFT, on periodic slabs. Learned potentials quenched any glass and proposed the poses and paths, and r²SCAN+rVV10 refined the lowest, so it gives the structures, bond lengths and charges. The other functionals' energies are single points on those structures, with hybrids only where the slab has a gap. A lower pose or path may exist, and only a few sorts of first reaction were searched.", "known_errors": "Such calculations failed our test of whether they predict a measured selectivity. A kinetic rule, which we fixed beforehand, turned their energies into a call of growth on one surface, on the other, or with no selectivity. It was right for 22 of 50 published cases (44%), where always saying “no selectivity” is right for 25. Of the 25 selective cases it got 6 and had 3 backwards, and it called 9 of the other 25 selective. Where all the functionals agreed it was right for 19 of 38. On 24 further cases it got 11, as does that same guess. This tests the slabs, the energies and that rule together, and says nothing of any one energy's accuracy. The simpler comparisons of rates that are given here weren't tested themselves, and neither they nor the methods' agreement should be read as a forecast of whether or where a film grows. Each surface is one small, ideal patch, which is taken to stay as it is. A rate is that of the most reactive site that was found, however scarce, so a face with few such sites can seem as reactive as one with many. Steps, grain boundaries, dirt, later reactions, the precursor's decomposition in the gas and the growth of nuclei are left out, so a ratio of first steps' rates isn't a film's selectivity. This method's transition states missed our check against measurements: r²SCAN+rVV10 put 18 of 19, mostly of small molecules on silicon and metals, lower against the gas than experiments do, and was off by 0.38 eV on average (76% of their mean size, or 3.7 decades in a rate at 250 °C), and rev-vdW-DF2 by 0.30 eV (59%). A second check judged r²SCAN+rVV10's mean errors by pass marks that we fixed beforehand. Its measurements are mostly of small molecules, and its desorptions mostly of weakly bound ones, near 200 K. The 55 free-energy barriers to desorption from metals were 22% off, mostly too high, which passes, but is no better than guessing one value for all (rev-vdW-DF2 was 30% off, mostly too low, and misses). Without Au and Ag r²SCAN+rVV10's error is 32%, which would miss. The 31 on bare oxides and graphite were 18% off, which passes (rev-vdW-DF2 was 29% off, and misses). The 20 prefactors of desorption were 1.5 decades off, mostly too high, which only just passes, but is no better than guessing one value for all. The 16 free-energy barriers to a first reaction on metals were 26% off, mostly too low, which misses (rev-vdW-DF2 was 26% off, mostly too low, and misses). The 14 free-energy barriers to a layer's decomposition on metals were 51% off, mostly too high, which misses, and is no better than guessing one value for all (rev-vdW-DF2 was 50% off, and misses). The worst was four times too high, in a perfect layer that left its fragments no free site, and 3 more layers gave no value. The 10 chances that a precursor reacts at a collision were 4.2 decades off, too high in 8, which misses, and is no better than guessing one value for all (rev-vdW-DF2 was 4.0 decades off, too high in 8, and misses). About half of those references are our estimates from the dose that saturates a face, whereas the calculation is for its best site. The 12 chances that H₂ or CH₄ reacts at a collision with a metal were 1.6 decades off, too high in 12, which passes (rev-vdW-DF2 was 1.0 decades off, too high in 10, and passes). The 43 full layers' densities were 27% off, which misses. On metals the outcome was right for 42 of 43 molecules that react on heating, and 18 of 27 that leave whole, which misses. Another 5 of its slowest cases hadn't ended. No rate was checked for a precursor of Mo, Ru or Hf, on a native oxide, or for any precursor on a layer. The fluorinated Al₂O₃ slab isn't in its lowest form. The values here count from the slab as it was prepared, unless they say otherwise.", "definitions": "Energies are electronic ones, in eV, with no zero-point term. A binding energy, a top and a reaction energy count from the surface and the molecule apart, and are negative where they lie lower. A reaction's top is its highest saddle, or what stands in for one, and its products may lie higher still. Its barrier is that top above the whole molecule's bound state, as it's given. No barrier was searched between that state and the gas or a path's start, so the desorption barrier is taken as the binding's size. A reaction's values are those of the site where its path was followed, and its product may lie lower at another. A table of the fastest reaction's rates takes each method's own fastest at each temperature. A star marks what is bound to the surface, and ·H a molecule or ligand that has taken up a hydrogen.", "rates": {"about": "Rates are by transition-state theory, from each named method's energies on r²SCAN+rVV10's structures, with a value for each temperature. The spread is the range of the methods' logarithms. rev-vdW-DF2 and optB88-vdW are close kin, so their agreement shows little. Gases are ideal, with their translation, rigid rotation, symmetry number and spin. Calculated vibrations are r²SCAN+rVV10's harmonic ones, of the whole molecule and of the surface's light atoms that it engages. A small imaginary one counts as real, and any under 50 cm⁻¹ is raised to that. Estimated vibrations come from a rule of ours, which turns a gas's rigid motions into soft vibrations and is fitted to calculated ones, so their prefactors are only typical ones. On 919 calculated states, most of them outside that fit, it misses the free energy's thermal part by 12% on average (about 13-fold in a rate at 280 °C), and by far more with bulky ligands, so it's shifted to match a like calculated state where there is one. Every site is taken to cover 0.2 nm², to match the calculated one, to ignore its neighbours and to trap each molecule that strikes it while it's empty. Desorption follows from that by detailed balance. “At once” marks a constant over kT/h, about 10¹³ s⁻¹, where this theory fails and no spread is given. A reaction's rate is how fast an unreacted site is converted for good, if that were its only reaction. A product can fall back until its by-product leaves, or until a further step uses it up, which is assumed to take a second. Only the time that a site spends unreacted is counted, so a rate can exceed that step's. An H atom that splits off an arriving molecule on a metal is assumed not to return. The rate includes the wait for a molecule, so it can't exceed the collisions, and methods that all reach that limit may still differ on the barrier. Tunnelling, other conformers and a weakly bound molecule's free gliding are left out, so the spread isn't the whole error. These are single steps on an ideal face, and not rates of growth.", "celsius": [150, 250, 350], "pressures_Pa": {"precursor": 10}}, "surfaces": {"Cu(111)": {"is": "bare Cu(111)", "work_function_eV": {"r²SCAN+rVV10": 4.94}}, "fluorinated Al₂O₃": {"is": "amorphous Al₂O₃ with 7.2 F per nm²", "note": "This is one patch of 1.1 nm² of one glass, whose sites differ from each other and from other patches'.", "slab's_band_edges_from_the_vacuum_eV": {"r²SCAN+rVV10": {"highest_filled": -8.39, "lowest_empty": -3.87}, "HSE06-D3(BJ)": {"highest_filled": -9.28, "lowest_empty": -3.72}}}}, "precursor_on_the_clean_surfaces": {"Cu(111)": {"cell": "1.48 nm², 108 atoms before the gas, 3×3 k-points and 510 eV", "whole_molecule": {"held_by": "3 bonds between its Hf and the face's Cu and 2 bonds between its N and the face's Cu", "shortest_distances_Å": {"its Hf to the face's Cu": 3.02, "its N to the face's Cu": 2.22}, "its_most_stretched_bond": "Hf–N, by 4%", "bader_charge_of_the_bound_molecule_e": 0.11, "binding_energy_eV": {"r²SCAN+rVV10": -1.93, "rev-vdW-DF2": -1.32, "optB88-vdW": -1.54, "spread": "0.61 eV (32%)"}, "vibrations": "calculated", "desorption": {"log10_prefactor_per_second_at_250_C": 21.7, "log10_rate_constant_per_second": {"r²SCAN+rVV10": [-0.3, 3.9, 6.7], "rev-vdW-DF2": [6.9, 9.7, 11.6], "optB88-vdW": [4.3, 7.7, 9.9], "spread": [7.2, 5.8, 4.9]}}}, "fastest_reaction_by_r²SCAN+rVV10_at_250_C": {"equation": "Hf(NEtMe)₄ → C₁₂H₃₁HfN₄* + H*, by C–H scission", "doubts": ["Some of these results are doubtful; see the notes after them."], "sort": "scission of one of its C–H bonds", "lengths_at_its_top_Å": {"C–H, parting": 1.64}, "bader_charge_of_the_gas's_atoms_at_its_end_e": 0.3, "barrier_eV": {"r²SCAN+rVV10": 0.6, "rev-vdW-DF2": 0.56, "optB88-vdW": 0.61, "spread": "0.05 eV (8%)"}, "reaction_energy_eV": {"r²SCAN+rVV10": -1.64, "rev-vdW-DF2": -1.05, "optB88-vdW": -1.23, "spread": "0.59 eV (36%)"}, "vibrations": "calculated and estimated", "log10_prefactor_per_second_at_250_C": 13.6, "notes_on_the_results": {"doubts": ["By r²SCAN+rVV10 at 250 °C its H could return within a second, so its rate holds only if that H is carried off."]}}, "log10_rate_of_the_fastest_reaction_per_site_per_second": {"r²SCAN+rVV10": [4.1, 4.1, 4.0], "rev-vdW-DF2": [4.1, 3.6, 2.6], "optB88-vdW": [4.1, 4.0, 3.7], "spread": [0.0, 0.5, 1.4]}, "other_reactions": [{"equation": "Hf(NEtMe)₄ → Hf(NEtMe)₃* + NEtMe*", "doubts": ["Some of these results are doubtful; see the notes after them."], "r²SCAN+rVV10": {"reaction_energy_eV": -2.09}, "notes_on_the_results": {"doubts": ["At 250 °C its product mostly falls back.", "Its reaction energy is that of a lower form of the product, to which no way was calculated."]}}]}, "fluorinated Al₂O₃": {"cell": "2.22 nm², 206 atoms before the gas, 1×1 k-points and 570 eV", "doubts": ["Some of these results are doubtful; see the notes after them."], "whole_molecule": {"held_by": "2 bonds between its N and the face's Al and 1 bond between its Hf and the face's F", "shortest_distances_Å": {"its N to the face's Al": 1.94, "its Hf to the face's F": 2.14}, "its_most_stretched_bond": "Hf–N, by 11%", "bader_charge_of_the_bound_molecule_e": 0.05, "binding_energy_eV": {"r²SCAN+rVV10": -3.14, "rev-vdW-DF2": -2.65, "optB88-vdW": -3.14, "HSE06-D3(BJ)": -3.02, "ωB97M-V": -3.37, "spread": "0.72 eV (23%)"}, "vibrations": "calculated", "desorption": {"log10_prefactor_per_second_at_250_C": 24.3, "log10_rate_constant_per_second": {"r²SCAN+rVV10": [-10.4, -3.7, 0.8], "rev-vdW-DF2": [-4.6, 1.0, 4.7], "optB88-vdW": [-10.4, -3.7, 0.8], "HSE06-D3(BJ)": [-8.9, -2.5, 1.7], "ωB97M-V": [-13.1, -6.0, -1.1], "spread": [8.5, 7.0, 5.8]}}}, "fastest_reaction_by_r²SCAN+rVV10_at_250_C": {"equation": "Hf(NEtMe)₄ → Hf(NEtMe)₃* + NEtMe*", "doubts": ["Some of these results are doubtful; see the notes after them."], "sort": "scission of its Hf–NEtMe bond", "lengths_at_its_top_Å": {"Hf–N, parting": 2.76, "Hf–O, forming": 2.15, "N–Al, forming": 1.83}, "bader_charge_of_the_gas's_atoms_at_its_end_e": 0.0, "barrier_eV": {"r²SCAN+rVV10": 0.9, "rev-vdW-DF2": 0.84, "optB88-vdW": 0.83, "HSE06-D3(BJ)": 0.79, "ωB97M-V": 0.91, "spread": "0.12 eV (13%)"}, "reaction_energy_eV": {"r²SCAN+rVV10": -4.0, "rev-vdW-DF2": -3.52, "optB88-vdW": -4.06, "HSE06-D3(BJ)": -4.1, "ωB97M-V": -4.15, "spread": "0.63 eV (16%)"}, "vibrations": "calculated", "log10_prefactor_per_second_at_250_C": 12.7, "notes_on_the_results": {"doubts": ["Its reaction energy is that of a lower form of the product, to which no way was calculated."]}}, "log10_rate_of_the_fastest_reaction_per_site_per_second": {"r²SCAN+rVV10": [2.2, 3.8, 4.0], "rev-vdW-DF2": [2.8, 4.0, 4.0], "optB88-vdW": [3.0, 4.0, 4.0], "HSE06-D3(BJ)": [3.4, 4.0, 4.0], "ωB97M-V": [2.0, 3.8, 4.0], "spread": [1.4, 0.2, 0.0]}, "other_reactions": [{"equation": "F* + Hf(NEtMe)₄ → NEtMe* + HfF(NEtMe)₃", "doubts": ["Some of these results are doubtful; see the notes after them."], "r²SCAN+rVV10": {"reaction_energy_with_the_by_product_in_the_gas_eV": -0.27}, "notes_on_the_results": {"doubts": ["Another proposed path, which might be lower, came to nothing in DFT."]}}], "notes_on_the_results": {"doubts": ["The face has rearranged under the bound molecule, in that 2 of its Al–O and 1 of its Al–F bonds parted. The binding includes that, and no barrier to it was searched for."]}}}, "comparison": {"about": "These are calculated steps on ideal slabs, and no forecast of whether or where a film grows, even where the methods agree. A rule that we built on such steps called 22 of 50 published cases of selective deposition rightly (44%), where always saying “no selectivity” gets 25. What follows comes from the same states as the rates above. The precursor's uptake is how often an empty site gains it for at least a second. Where the bound molecule stays that long, every collision is assumed to count, less any that a calculated saddle before that state turns back. Otherwise it's the collisions times the chance of its likeliest reaction that leaves its central atom there. It has a range where a product can fall back or carry that atom off, or where the whole molecule, if it ignored its neighbours, would fill most sites but leaves within a second, as the further step that uses that state up takes a second or no time. Where r²SCAN+rVV10 has a by-product leave within that second, its calculated exit is the further step, and gives no range.", "log10_of_the_precursor's_uptake_on_Cu(111)_over_that_on_fluorinated Al₂O₃": {"r²SCAN+rVV10": [0.0, 0.0, 0.0], "rev-vdW-DF2": [0.0, -0.4, -1.4], "optB88-vdW": [0.0, 0.0, -0.3], "spread": [0.0, 0.4, 1.4]}, "at_250_C": "By r²SCAN+rVV10, on Cu(111) the precursor is taken up by reacting (Hf(NEtMe)₄ → C₁₂H₃₁HfN₄* + H*, by C–H scission), at about 10^4 s⁻¹. On Cu(111) that holds only if the H that it loses doesn't return. On fluorinated Al₂O₃ the precursor binds by 3.1 eV and stays, and is assumed to be taken up at every collision, which is an upper limit, as any barrier on its way in is left out. On fluorinated Al₂O₃ the face has to rearrange to reach its bound state. Its calculated uptake is within tenfold on the two by all 3 methods. It's over 1 s⁻¹ on both by all 3 methods."}, "run_times": {"about": "Measured hours of all the calculations that this pair draws on, most of which other records share. A card is a GPU.", "programs": ["dft", "dft", "PET-MAD-S 1.6.0", "dft-python", "simple-dftd3 1.7"], "r²SCAN+rVV10": {"core_hours": 1511.41}, "rev-vdW-DF2": {"core_hours": 74.08}, "optB88-vdW": {"core_hours": 70.97}, "HSE06-D3(BJ)": {"core_hours": 87.0}, "ωB97M-V": {"core_hours": 167.73}, "searches, and other runs": {"core_hours": 329.7, "card_hours": 0.14}}}